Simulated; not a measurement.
{"title": "SiH₃CH₃(g) → SiH₂CH₃* + H*, at the two atoms of the upper terrace's last dimer (bare Si and bare Si) on otherwise H-covered Si(001)-2×1 with rebonded SB steps", "sort": "dissociative adsorption", "process": "epitaxy on Si from the vapour, or its doping, pretreatment or contamination", "equation": "SiH₃CH₃(g) → SiH₂CH₃* + H*", "surface": "H-covered Si(001)-2×1 with rebonded SB steps: a strip of the top layer, three dimers long, that repeats every eight surface spacings. The steps cross its dimer rows, and the lower terrace's first atoms are bonded to their edges. Each dangling bond bears H, except at the reacting site. The site is the two atoms of the upper terrace's last dimer (Si and Si), which are bare. What it costs to uncover a site isn't counted. In the equation, * marks a group on the surface.", "molecules": ["methylsilane"], "series": [{"series": "dissociative adsorption, as the site changes (reaction: SiH₃CH₃(g) → SiH₂CH₃* + H*; crystal: Si; face: (001)-2×1 with rebonded SB steps; cover of the other sites: H)", "what_changes": "the site", "here": "at the two atoms of the upper terrace's last dimer (bare Si and bare Si)"}, {"series": "dissociative adsorption, as the reaction changes (crystal: Si; face: (001)-2×1 with rebonded SB steps; cover of the other sites: H; at the two atoms of the upper terrace's last dimer (bare Si and bare Si))", "what_changes": "the reaction", "here": "SiH₃CH₃(g) → SiH₂CH₃* + H*"}, {"series": "dissociative adsorption, as the cover of the other sites changes (reaction: SiH₃CH₃(g) → SiH₂CH₃* + H*; crystal: Si; face: (001)-2×1 with rebonded SB steps; at the two atoms of the upper terrace's last dimer (bare Si and bare Si))", "what_changes": "the cover of the other sites", "here": "H"}], "method": {"slab": "The slab has 7 atomic layers, and was built at the bulk's r²SCAN+rVV10 lattice constants. Its lowest two layers are held, as is the underside's ending of H. The top's reconstruction and cover were chosen, and weren't tested against others. For this record DFT relaxed all but the 128 held atoms of the slab's 294 (Si₂₀₄H₉₀), in a periodic cell of 15.37 by 30.75 Å at 90° (4.73 nm²) that is 25 Å high.", "dft": "Plane-wave PAW DFT in our DFT code, with a cutoff of 510 eV (around which the plane waves fade out), the single k-point (0.25, 0.25), Gaussian smearing of 0.02 eV and a dipole correction. Each gas is one molecule in a box, at the same cutoff. Structures were converged on r²SCAN+rVV10's own forces, to 0.03 eV/Å unless a doubt says otherwise, by our optimiser, in which a learned potential only chooses the next point. Each energy is then a single point with a search for lower electronic states, magnetic ones included. The values in HSE06-D3(BJ), rev-vdW-DF2 and RPBE are such single points on r²SCAN+rVV10's structures, and not those methods' own minima or saddles. RPBE has no dispersion term, so can put a state that dispersion binds, as it does a large adsorbed molecule, far too high.", "search": "Paths were searched with the potential PET-MAD (PET-MAD-S 1.6, learned from r²SCAN without spin), with D3(BJ) added. From 2 choices of reacting atoms it relaxed 112 poses with the bonds half made, tried to climb from 19 of them to saddles, and drove the bonds from 10 other starts, and found 7 paths, repeats included. 3 of the lowest paths were then tried in DFT. The record gives one that runs downhill from the gas if there is one, and otherwise the lowest, preferring those without side reactions. Each saddle has a negative curvature in DFT, and was followed down on both sides. A lower path, or another reaction altogether, may exist. Any barrier between the gas and the path's start wasn't searched for in DFT.", "clusters": "A value “on a cluster” is the slab's in HSE06-D3(BJ), plus the named method's less HSE06-D3(BJ)'s on CH18Si10, which is cut from each structure around the reacting atoms, with H on its 12 cut bonds. A gas is its own cluster. Those runs are our DFT code's, all-electron and scalar-relativistic, with the functionals in x2c-TZVPPall with added diffuse functions, and with no counterpoise correction. CCSD(T) is on restricted Hartree–Fock orbitals, with a frozen core and frozen natural orbitals, in x2c-TZVPPall, and MP2 adds the step to x2c-QZVPPall with diffuse functions, without extrapolating. Whatever the cluster leaves out, such as most of a molecule's binding by dispersion, stays the hybrid's. As a test of the cut, the change from r²SCAN+rVV10 to HSE06-D3(BJ) in the barrier differs by 0.02 eV between cluster and slab, or 9% of that value.", "zero_point_terms": "They are harmonic, from the vibrations of 14 atoms at and around the reacting bonds, with all the others held. Each is for r²SCAN+rVV10's own states, and needn't suit a method whose value is between others."}, "known_errors": ["This sort of step missed our check against measurements. Against 3 measured activation energies of hydrides' and HCl's sticking on Si(001) and Ge(001), with zero-point terms added and the lowest of our mechanisms for each, r²SCAN+rVV10 was off by 0.33 eV on average (98% of their mean size), and too low in each. On the same structures the error was 0.26 eV (77%) in HSE06-D3(BJ), 0.21 eV (62%) in rev-vdW-DF2, 0.19 eV (57%) in RPBE. An apparent activation energy of sticking is only a rough measure of the saddle's energy from the gas.", "In 94 random steps of this kind, a second search with two to four times the tries found a path more than 0.1 eV lower, or one with no barrier, in 6, where barriers averaged 1.0 eV. Six slower ones hadn't ended, and neither search can find a mechanism that wasn't among its routes.", "On our structures, mostly of non-metals, VASP's single points repeated 133 of r²SCAN+rVV10's barriers to 0.008 eV on average (1% of their mean size), and 159 reaction energies to 0.012 eV (1%). A finer k-mesh moved such values by under 0.01 eV on average (under 1%), and by 0.17 eV at most.", "Energies are electronic ones, extrapolated to no smearing, with no zero-point, thermal or entropy terms and no spin–orbit coupling. They hold for this slab and coverage, and the slab's size wasn't varied for this case."], "reacting_bonds": {"site_and_mechanism": "SiH₂CH₃ goes to a surface Si atom and H to the other", "bonds_to_form": ["Si295–Si4", "H300–Si3"], "bonds_to_break": ["Si295–H300"]}, "outcome": "One saddle was found on the path.", "values": [{"quantity": "barrier", "definition": "The energy of the saddle less that of the path's start.", "eV": {"r²SCAN+rVV10": 0.17, "CCSD(T) on a cluster": 0.25, "HSE06-D3(BJ)": 0.15, "rev-vdW-DF2": 0.23, "RPBE": 0.2, "ωB97M-V on a cluster": 0.24}, "agreement": "The slab's 3 methods with dispersion span 0.08 eV, or 47% of r²SCAN+rVV10's value.", "zero_point_term_to_add_eV": {"r²SCAN+rVV10": -0.01}}, {"quantity": "saddle's energy from the gas", "definition": "The energy of the saddle less that of the reactants apart. It's negative where the saddle lies below the gas's level.", "eV": {"r²SCAN+rVV10": -0.16, "CCSD(T) on a cluster": 0.05, "HSE06-D3(BJ)": -0.27, "rev-vdW-DF2": -0.1, "RPBE": 0.26, "ωB97M-V on a cluster": -0.16}, "agreement": "The slab's 3 methods with dispersion agree on the sign, and span 0.17 eV, or 106% of r²SCAN+rVV10's value. RPBE, without dispersion, has the opposite sign to r²SCAN+rVV10. CCSD(T) on a cluster has the opposite sign to r²SCAN+rVV10.", "zero_point_term_to_add_eV": {"r²SCAN+rVV10": 0.01}}, {"quantity": "reverse barrier", "definition": "The energy of the saddle less that of the path's end.", "eV": {"r²SCAN+rVV10": 2.13, "CCSD(T) on a cluster": 2.27, "HSE06-D3(BJ)": 2.12, "rev-vdW-DF2": 2.01, "RPBE": 2.03, "ωB97M-V on a cluster": 2.22}, "agreement": "The slab's 3 methods with dispersion span 0.12 eV, or 6% of r²SCAN+rVV10's value.", "zero_point_term_to_add_eV": {"r²SCAN+rVV10": -0.03}}, {"quantity": "largest rise", "definition": "Each method's own largest rise from one state to a later one, between the reactants and the products, among the states that it calculated. In r²SCAN+rVV10 it's from the path's start to the saddle.", "eV": {"r²SCAN+rVV10": 0.17, "CCSD(T) on a cluster": 0.25, "HSE06-D3(BJ)": 0.15, "rev-vdW-DF2": 0.23, "RPBE": 0.26, "ωB97M-V on a cluster": 0.24}, "agreement": "The slab's 3 methods with dispersion span 0.08 eV, or 47% of r²SCAN+rVV10's value.", "zero_point_term_to_add_eV": {"r²SCAN+rVV10": -0.01}}, {"quantity": "adsorption energy", "definition": "The energy of the path's start less that of the reactants apart. It's negative where the gas binds, before it reacts. Only places near the reacting sites were searched.", "eV": {"r²SCAN+rVV10": -0.33, "CCSD(T) on a cluster": -0.2, "HSE06-D3(BJ)": -0.42, "rev-vdW-DF2": -0.33, "RPBE": 0.06, "ωB97M-V on a cluster": -0.4}, "agreement": "The slab's 3 methods with dispersion agree on the sign, and span 0.09 eV, or 27% of r²SCAN+rVV10's value. RPBE, without dispersion, has the opposite sign to r²SCAN+rVV10.", "zero_point_term_to_add_eV": {"r²SCAN+rVV10": 0.02}}, {"quantity": "reaction energy", "definition": "The energy of the path's end less that of the reactants apart. It's negative where the step releases energy. The product is the minimum in which this path ends, and may not be the lowest.", "eV": {"r²SCAN+rVV10": -2.29, "CCSD(T) on a cluster": -2.22, "HSE06-D3(BJ)": -2.39, "rev-vdW-DF2": -2.11, "RPBE": -1.77, "ωB97M-V on a cluster": -2.38}, "agreement": "The slab's 3 methods with dispersion agree on the sign, and span 0.28 eV, or 12% of r²SCAN+rVV10's value. RPBE, without dispersion, has the same sign as r²SCAN+rVV10.", "zero_point_term_to_add_eV": {"r²SCAN+rVV10": 0.04}}], "rate_constants": {"about": "log₁₀ of rates in s⁻¹ over one saddle at one site, by harmonic transition-state theory. Each takes its method's energies, and r²SCAN+rVV10's quantum vibrations of the atoms that the zero-point terms cover, with those under 50 cm⁻¹ raised to that. The spread is that of the methods with dispersion. It isn't the whole error, since tunnelling, other paths, anharmonic motion and the other atoms' entropy are left out. None is given where a barrier is too low for the theory, or from a molecule that the method binds by under 3kT. They haven't been checked against measurements, and aren't rates of growth or etching.", "tables": [{"of": "From the gas over the saddle. It's for a free site and an ideal gas at 1 Torr, and holds while adsorbed molecules mostly desorb again. None is given where they would mostly fill the site.", "rates": [{"celsius": 400, "log10_per_second": {"r²SCAN+rVV10": 2.3, "CCSD(T) on a cluster": 0.7, "HSE06-D3(BJ)": 3.1, "rev-vdW-DF2": 1.9, "RPBE": -0.9, "ωB97M-V on a cluster": 2.3}, "spread_in_decades": 2.4}, {"celsius": 600, "log10_per_second": {"r²SCAN+rVV10": 2.2, "CCSD(T) on a cluster": 1.0, "HSE06-D3(BJ)": 2.8, "rev-vdW-DF2": 1.9, "RPBE": -0.2, "ωB97M-V on a cluster": 2.2}, "spread_in_decades": 1.8}, {"celsius": 800, "log10_per_second": {"r²SCAN+rVV10": 2.2, "CCSD(T) on a cluster": 1.2, "HSE06-D3(BJ)": 2.7, "rev-vdW-DF2": 1.9, "RPBE": 0.2, "ωB97M-V on a cluster": 2.2}, "spread_in_decades": 1.5}, {"celsius": 1000, "log10_per_second": {"r²SCAN+rVV10": 2.2, "CCSD(T) on a cluster": 1.3, "HSE06-D3(BJ)": 2.6, "rev-vdW-DF2": 2.0, "RPBE": 0.5, "ωB97M-V on a cluster": 2.2}, "spread_in_decades": 1.3}]}, {"of": "From the path's start over the saddle. The molecule can desorb instead, so this doesn't rank gases by how readily they react.", "rates": [{"celsius": 400, "log10_per_second": {"r²SCAN+rVV10": 10.7, "CCSD(T) on a cluster": 10.1, "HSE06-D3(BJ)": 10.8, "rev-vdW-DF2": 10.3, "RPBE": null, "ωB97M-V on a cluster": 10.2}, "spread_in_decades": 0.7}, {"celsius": 600, "log10_per_second": {"r²SCAN+rVV10": 11.0, "CCSD(T) on a cluster": null, "HSE06-D3(BJ)": 11.1, "rev-vdW-DF2": 10.6, "RPBE": null, "ωB97M-V on a cluster": 10.6}}, {"celsius": 800, "log10_per_second": {"r²SCAN+rVV10": 11.2, "CCSD(T) on a cluster": null, "HSE06-D3(BJ)": 11.2, "rev-vdW-DF2": 10.9, "RPBE": null, "ωB97M-V on a cluster": 10.8}}, {"celsius": 1000, "log10_per_second": {"r²SCAN+rVV10": null, "CCSD(T) on a cluster": null, "HSE06-D3(BJ)": 11.3, "rev-vdW-DF2": null, "RPBE": null, "ωB97M-V on a cluster": 11.0}}]}, {"of": "Backwards from the path's end over the saddle.", "rates": [{"celsius": 400, "log10_per_second": {"r²SCAN+rVV10": -3.0, "CCSD(T) on a cluster": -4.1, "HSE06-D3(BJ)": -2.9, "rev-vdW-DF2": -2.1, "RPBE": -2.3, "ωB97M-V on a cluster": -3.7}, "spread_in_decades": 2.0}, {"celsius": 600, "log10_per_second": {"r²SCAN+rVV10": 0.6, "CCSD(T) on a cluster": -0.2, "HSE06-D3(BJ)": 0.7, "rev-vdW-DF2": 1.3, "RPBE": 1.1, "ωB97M-V on a cluster": 0.1}, "spread_in_decades": 1.5}, {"celsius": 800, "log10_per_second": {"r²SCAN+rVV10": 2.9, "CCSD(T) on a cluster": 2.2, "HSE06-D3(BJ)": 2.9, "rev-vdW-DF2": 3.4, "RPBE": 3.3, "ωB97M-V on a cluster": 2.4}, "spread_in_decades": 1.2}, {"celsius": 1000, "log10_per_second": {"r²SCAN+rVV10": 4.4, "CCSD(T) on a cluster": 3.9, "HSE06-D3(BJ)": 4.5, "rev-vdW-DF2": 4.9, "RPBE": 4.8, "ωB97M-V on a cluster": 4.1}, "spread_in_decades": 1.0}]}]}, "notes": ["HSE06-D3(BJ)'s values, and those on a cluster that build on them, are less sure, since the program warned of the path's start (dispersion reference change)."], "states": {"about": "All of these are r²SCAN+rVV10's, unless a key names another method. An atom's number is its place in the cell, and a bonded neighbour is any atom within about 1.3 times the sum of the covalent radii, which at a saddle can be a mere contact. Energies count from the surface before the step, with any arriving gas far away. An imaginary wavenumber is from DFT's curvature along a direction that the optimiser's model gave, so its size is a lower limit. Stiff vibrations are the harmonic ones above 1300 cm⁻¹, of the atoms around the reacting bonds alone. Bader's charges are left out where their basins were doubtful, and on a slab with covalent bonds between like atoms, where their signs can mislead. Löwdin's are on another scale, and are too positive by the electrons that their orbitals miss, as their mean shows. Atoms' moments are Hirshfeld's. A slab's gap and edges are those of the whole thin slab at its k-points, surface states and underside included, so they aren't the material's own. Those points omit Γ, so they can overstate even the slab's gap, and serve only to compare states. Where a molecule has no bound empty level, its LUMO is a state of its box. The dipole is the whole cell's, and is positive where its positive end is on top.", "in_order": [{"state": "the surface before the step", "is": "a minimum", "bonded_neighbours_Å": {"Si3": "Si4 2.25, Si27 2.40, Si31 2.41", "Si4": "Si3 2.25, Si32 2.42, Si28 2.43"}, "loewdin_charges_e": {"Si3": 0.1, "Si4": -0.06, "mean of all atoms": 0.04}, "moments_muB": {"cell": 0.0, "Si4": -0.17, "Si3": 0.15}, "gap_eV": {"r²SCAN+rVV10": 0.88, "HSE06-D3(BJ)": 1.2}, "band_edges_from_the_vacuum_eV": {"r²SCAN+rVV10": {"highest_filled": -4.82, "lowest_empty": -3.94}, "HSE06-D3(BJ)": {"highest_filled": -4.94, "lowest_empty": -3.75}}, "dipole_e_Å": 0.43}, {"state": "the arriving gas", "is": "a molecule of SiCH₆", "lengths_Å": {"Si295–H300": 1.48}, "stiff_vibrations_per_cm": [1457, 1458, 2216, 2217, 2221, 3039, 3117, 3118], "bonded_neighbours_Å": {"Si295": "H302 1.48, H301 1.48, H300 1.48, C296 1.87", "H300": "Si295 1.48"}, "loewdin_charges_e": {"Si295": 0.74, "H300": -0.1, "mean of all atoms": 0.04}, "homo_lumo_gap_eV": {"r²SCAN+rVV10": 8.06, "HSE06-D3(BJ)": 8.33}}, {"state": "the path's start", "is": "a minimum", "energy_eV": -0.33, "lengths_Å": {"Si295–Si4": 3.83, "H300–Si3": 1.83, "Si295–H300": 1.55}, "stiff_vibrations_per_cm": [1437, 1448, 1839, 2215, 2265, 3026, 3106, 3116], "bonded_neighbours_Å": {"Si3": "H300 1.83, Si4 2.35, Si27 2.42, Si31 2.45", "Si4": "Si3 2.35, Si32 2.47, Si28 2.47", "Si295": "H302 1.48, H301 1.48, H300 1.55, C296 1.85", "H300": "Si295 1.55, Si3 1.83"}, "loewdin_charges_e": {"Si3": 0.23, "Si4": -0.21, "Si295": 0.85, "H300": -0.1, "mean of all atoms": 0.04}, "gap_eV": {"r²SCAN+rVV10": 0.95, "HSE06-D3(BJ)": 1.31}, "dipole_e_Å": 0.85}, {"state": "the saddle", "is": "a saddle", "energy_eV": -0.16, "lengths_Å": {"Si295–Si4": 2.94, "H300–Si3": 1.61, "Si295–H300": 1.68}, "angles_deg": {"H300–Si295–Si4": 80, "Si295–H300–Si3": 117}, "imaginary_wavenumber_per_cm": 120, "stiff_vibrations_per_cm": [1434, 1444, 1694, 2112, 2239, 3018, 3093, 3134], "bonded_neighbours_Å": {"Si3": "H300 1.61, Si4 2.38, Si27 2.44, Si31 2.46, Si295 2.80", "Si4": "Si3 2.38, Si32 2.47, Si28 2.47", "Si295": "H302 1.48, H301 1.50, H300 1.68, C296 1.86, Si3 2.80", "H300": "Si3 1.61, Si295 1.68"}, "loewdin_charges_e": {"Si3": 0.23, "Si4": -0.21, "Si295": 0.82, "H300": -0.06, "mean of all atoms": 0.04}, "gap_eV": {"r²SCAN+rVV10": 1.0, "HSE06-D3(BJ)": 1.39}, "dipole_e_Å": 0.75}, {"state": "the path's end", "is": "a minimum", "energy_eV": -2.29, "lengths_Å": {"Si295–Si4": 2.34, "H300–Si3": 1.5, "Si295–H300": 3.79}, "stiff_vibrations_per_cm": [1450, 1454, 2144, 2178, 2185, 3022, 3103, 3108], "bonded_neighbours_Å": {"Si3": "H300 1.50, Si4 2.42, Si27 2.44, Si31 2.46", "Si4": "Si295 2.34, Si3 2.42, Si28 2.45, Si32 2.45", "Si295": "H301 1.49, H302 1.49, C296 1.87, Si4 2.34", "H300": "Si3 1.50"}, "loewdin_charges_e": {"Si3": 0.16, "Si4": 0.0, "Si295": 0.61, "H300": -0.05, "mean of all atoms": 0.04}, "gap_eV": {"r²SCAN+rVV10": 1.42, "HSE06-D3(BJ)": 1.85}, "dipole_e_Å": 0.58}]}, "structures": {"about": "Positions in Å of the reacting groups and the atoms that hold them, with the vacuum along +z. The slab is periodic in its plane, so two bonded atoms may be printed a cell apart. The minima and saddles are r²SCAN+rVV10's.", "the path's start": "Si3 8.64 15.08 14.59; Si4 10.93 15.07 15.10; Si27 7.74 13.08 13.55; Si28 11.46 13.18 13.59; Si31 7.81 17.24 13.78; Si32 11.41 17.13 13.83; Si295 8.09 14.58 17.61; C296 8.73 12.85 17.48; H297 8.84 12.42 18.48; H298 8.04 12.22 16.91; H299 9.71 12.83 16.98; H300 7.78 15.15 16.21; H301 6.75 14.63 18.26; H302 9.02 15.55 18.22", "the saddle": "Si3 8.58 15.08 14.66; Si4 10.92 15.06 15.06; Si27 7.75 13.07 13.55; Si28 11.47 13.16 13.58; Si31 7.80 17.25 13.78; Si32 11.41 17.15 13.83; Si295 9.15 14.91 17.40; C296 9.89 13.22 17.67; H297 9.57 12.84 18.65; H298 9.53 12.53 16.91; H299 10.98 13.26 17.61; H300 8.02 15.10 16.17; H301 7.88 14.92 18.21; H302 9.84 16.16 17.78", "the path's end": "Si3 8.41 15.07 14.90; Si4 10.83 15.08 14.91; Si27 7.75 13.13 13.57; Si28 11.47 13.14 13.55; Si31 7.81 17.18 13.81; Si32 11.41 17.18 13.80; Si295 11.63 15.03 17.11; C296 11.56 13.28 17.78; H297 11.90 13.24 18.82; H298 10.54 12.89 17.74; H299 12.20 12.63 17.19; H300 7.92 15.06 16.31; H301 10.81 15.96 17.95; H302 13.03 15.54 17.12"}, "run_times": ["relaxations with the learned potential PET-MAD and D3(BJ) (294 atoms): 118 s on 8 vCPUs (AMD EPYC).", "search for the step's paths with the learned potential PET-MAD and D3(BJ) (302 atoms): 2,736 s on 16 vCPUs (Intel Xeon).", "r²SCAN+rVV10 relaxation in our DFT code, with the learned potential PET-MAD choosing the steps, 5 runs (294 to 302 atoms): 231 to 1,581 s each on 16 vCPUs (AMD EPYC, Intel Xeon).", "a run of our DFT code that needed more memory, 10 runs (294 to 302 atoms): 167 to 1,157 s each on 16 vCPUs (AMD EPYC, Intel Xeon).", "r²SCAN+rVV10 single point in our DFT code, with a search for lower electronic states, 8 runs (294 to 302 atoms): 292 to 941 s each on 32 vCPUs (AMD EPYC).", "r²SCAN+rVV10 relaxation of a molecule in our DFT code, with the learned potential PET-MAD choosing the steps (8 atoms): 19 s on 8 vCPUs (AMD EPYC).", "r²SCAN+rVV10 single point of a molecule in our DFT code, with a search for lower electronic states (8 atoms): 18 s on 8 vCPUs (AMD EPYC).", "r²SCAN+rVV10 search for saddles and their ends in our DFT code, with the learned potential PET-MAD choosing the steps (302 atoms): 14,966 s on 16 vCPUs (Intel Xeon).", "rev-vdW-DF2 single point of a molecule in our DFT code, with a search for lower electronic states (8 atoms): 14 s on 8 vCPUs (AMD EPYC).", "RPBE single point of a molecule in our DFT code, with a search for lower electronic states (8 atoms): 9 s on 8 vCPUs (AMD EPYC).", "HSE06-D3(BJ) single point of a molecule in our DFT code, with a search for lower electronic states (8 atoms): 14 s on 8 vCPUs (AMD EPYC).", "rev-vdW-DF2 single point in our DFT code, with a search for lower electronic states (294 atoms): 308 s on 32 vCPUs (AMD EPYC).", "RPBE single point in our DFT code, with a search for lower electronic states (294 atoms): 599 s on 16 vCPUs (Intel Xeon).", "HSE06-D3(BJ) single point in our DFT code, with a search for lower electronic states (294 atoms): 80 s on one H100.", "rev-vdW-DF2 single points on 3 structures in our DFT code, with a search for lower electronic states (302 atoms): 474 s on 32 vCPUs (AMD EPYC).", "RPBE single points on 3 structures in our DFT code, with a search for lower electronic states (302 atoms): 876 s on 16 vCPUs (AMD EPYC).", "HSE06-D3(BJ) single points on 3 structures in our DFT code, with a search for lower electronic states (302 atoms): 146 s on one H200.", "r²SCAN+rVV10 force constants by finite differences in our DFT code, 4 runs (294 to 302 atoms): 1,394 to 5,631 s each on 16 vCPUs (AMD EPYC, Intel Xeon).", "r²SCAN+rVV10 force constants by finite differences in our DFT code (8 atoms): 98 s on 8 vCPUs (AMD EPYC).", "single points of a molecule or a capped cluster in HSE06-D3(BJ), ωB97M-V, r²SCAN+rVV10, in a triple-zeta basis, in our DFT code, 5 runs (8 to 29 atoms): 5 to 84 s each on 8 vCPUs (AMD EPYC, Intel Xeon).", "CCSD(T) of a molecule or a capped cluster in a triple-zeta basis, with MP2 in a quadruple-zeta one, in our DFT code, 4 runs (21 to 29 atoms): 117 to 265 s each on 32 vCPUs (AMD EPYC, Intel Xeon).", "CCSD(T) of a molecule or a capped cluster in a triple-zeta basis, with MP2 in a quadruple-zeta one, in our DFT code (8 atoms): 9 s on 8 vCPUs (AMD EPYC)."]}